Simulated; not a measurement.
{"formula": "SrGaTaO5", "space_group": "C2/c", "property": "point defect", "of": {"defect": "N on O's site", "site": ["O", "8f", 0.0961, 0.2008, 0.5999]}, "method": {"name": "HSE06 supercell at one k-point, with the atoms held where r²SCAN left them after a search in PBEsol, and corrected for its size", "program": "VASP 6.6.1, with our DFT code for the band gap and the permittivities, and pydefect 0.10.1 for the correction"}, "notes": ["In such a compound of Ta, HSE06's gap may be too wide as well as too narrow, and the levels' depths err with it.", "The remaining notes are on the crystal's structure and ground state.", "In a wide-gap oxide of Ti, V, Nb, Ta, Mo or W, the gap in r²SCAN is typically 0 to 15% below the measured edge of absorption, by our tests."], "caution": "Some of these results are doubtful; see the notes after them.", "structure": {"cell": {"a": 6.912, "b": 9.239, "c": 7.482, "beta": 113.98}, "sites": [["Sr", "4e", 0, 0.3301, 0.25], ["Ga", "4e", 0, 0.6864, 0.25], ["Ta", "4a", 0, 0, 0], ["O", "4e", 0, 0.062, 0.25], ["O", "8f", 0.0961, 0.2008, 0.5999], ["O", "8f", 0.2003, 0.4402, 0.9129]], "relaxed_in": "r²SCAN", "starting_structure": "a calculated one from the Alexandria database"}, "values": {"host_band_gap_eV": 5.22, "stable_charges": null, "transition_levels": [{"charges": "+3/+2", "above_valence_band_eV": 1.25, "below_conduction_band_eV": 3.97}, {"charges": "+2/+1", "above_valence_band_eV": null, "below_conduction_band_eV": null}, {"charges": "+1/0", "above_valence_band_eV": null, "below_conduction_band_eV": null}, {"charges": "0/-1", "above_valence_band_eV": 1.97, "below_conduction_band_eV": 3.25}]}, "ground_state": {"method": "r²SCAN", "program": "our DFT code", "energy_above_hull_meV_per_atom": 0, "magnetic_order": "none"}, "notes_on_the_results": {"notes": ["Charges from +3 to −1 were calculated, in a supercell of 80 atoms whose images lie 10.5 Å apart. There, at one mean-value k-point, away from Γ, VASP relaxed 17 defect structures with PBEsol, and then, with r²SCAN, the best at each charge that the defect held. A relaxation stops, often at its first step in the second functional, once it is predicted to gain under 4 meV more in the first or 8 meV in the second, and that gain is counted. One that runs out of steps may have up to 50 meV left. The size correction (after Kumagai and Oba) uses a static permittivity of 13 to 38 by axis. Of three sites it is on the one that is lowest at a charge of −1, by 0.09 and 0.26 eV in PBEsol. Its other charges were started only there, and on another site its levels may differ.", "VASP then ran HSE06 on five of the defect's structures and on the perfect cell, with the atoms held. Those are the states that were stable in r²SCAN or might become so, and the hybrid hasn't tested any other charge. The valence-band top is the perfect cell's highest level, moved by r²SCAN's step from its k-point to the true top, and the gap of 5.2 eV is HSE06's by our DFT code. These values leave out spin–orbit coupling, which narrows the ground state's gap by 0.05 eV.", "The study in r²SCAN has these doubts. The closed shell at a charge of +1 came out unstable beside a stable open one, from whose structure it wasn't started. So a lower form or spin of it may have been missed, and its energy and levels aren't settled. The hybrid ran only on its structures, so a level beside a charge of +1 isn't settled here either.", "As the Fermi level rises through the gap, the defect's charge seems to go from +3 to +2, then +1, then 0, then −1. (+3/+2) lies 1.25 eV above the valence-band top and 3.97 eV below the conduction-band bottom. (+2/+1) isn't settled, and came out 1.78 eV above the valence-band top and 3.44 eV below the conduction-band bottom. (+1/0) isn't settled, and came out 1.79 eV above the valence-band top and 3.43 eV below the conduction-band bottom. (0/−1) lies 1.97 eV above the valence-band top and 3.25 eV below the conduction-band bottom.", "Counting from the valence-band top, the study from r²SCAN's energies, in the same gap, has (+3/+2) at 1.09 eV; (+2/0) at 1.63 eV; (0/−1) at 1.99 eV. Not all of that study's levels are settled.", "At a charge of −1, it has 1 Ga at 1.83 Å, 1 Ta at 1.90 Å and 2 Sr at 2.55 to 2.64 Å, where O had 1 Ga at 1.84 Å, 1 Ta at 2.01 Å and 2 Sr at 2.57 to 2.70 Å. At a charge of 0, with one unpaired electron and 75% of the atoms' spin on one N, it has 1 Ga at 1.87 Å, 1 Ta at 2.06 Å and 2 Sr at 2.70 Å, where O had 1 Ga at 1.84 Å, 1 Ta at 2.01 Å and 2 Sr at 2.57 to 2.70 Å. At a charge of +1, it has 1 O at 1.52 Å, 1 Ga at 1.91 Å, 1 Ta at 2.04 Å and 1 Sr at 2.66 Å, where O had 1 Ga at 1.84 Å, 1 Ta at 2.01 Å and 2 Sr at 2.57 to 2.70 Å (of which 1 Sr is now 3.56 Å away), and lies 0.9 Å off the site. At a charge of +2, with one unpaired electron and 62% of the atoms' spin on one N, it has 1 O at 1.36 Å, 1 Ga at 1.99 Å and 1 Ta at 2.10 Å, where O had 1 Ga at 1.84 Å, 1 Ta at 2.01 Å and 2 Sr at 2.57 to 2.70 Å (of which 2 Sr are now 3.02 to 3.72 Å away), and lies 1.0 Å off the site. At a charge of +3, it has 2 O at 1.45 Å and 1 Ta at 2.06 Å, where O had 1 Ga at 1.84 Å, 1 Ta at 2.01 Å and 2 Sr at 2.57 to 2.70 Å (of which 2 Sr are now 3.72 to 3.86 Å away and 1 Ga is now 2.11 Å away), and lies 1.4 Å off the site.", "No charge more positive than +3 was calculated, though it may reach one, so a level may be missing. Only the nearest neighbours are listed, so longer bonds may be left out."], "on_the_method": {"known_error": "Only two deep acceptors' levels were checked, which were 0.06 and 0.13 eV deeper than measured."}}, "run_times": {"this_property": ["Our DFT code, r²SCAN single point (16 atoms, 45 k-points): 3 s on 4 vCPUs (AMD EPYC 9R05).", "Our DFT code, HSE06 single point with band energies (16 atoms, 24 k-points, bands at 1 k-point): 41 s on 16 vCPUs (AMD EPYC).", "Our DFT code, r²SCAN single point with band energies (16 atoms, 100 k-points, bands at 4 k-points): 12 s on 4 vCPUs (Intel Xeon 6975P-C).", "Our DFT code, r²SCAN DFPT Γ-point phonons, permittivity and Born charges with their ground state (16 atoms, 45 k-points, further k-points of its own for the field's response): 27 s on 16 vCPUs (AMD EPYC).", "pydefect, finite-size charge corrections, 22 runs: 2 to 4 s each on 4 vCPUs, summing to 59 s.", "Its runs, timed or not, include those on the perfect crystal, and the semilocal search for the defect's structures."]}}